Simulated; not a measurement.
{"formula": "Ba3MnNpS6", "space_group": "R-3c", "property": "magnetic ground state among collinear orders", "method": {"name": "r²SCAN+rVV10", "program": "dft", "known_error": "On compounds of Ce, Yb and the actinides in our tests, it told rightly whether a magnet has a net moment or is an antiferromagnet in 29 of 41, and gave moments to 30 of 43 that have no magnetic order."}, "notes": ["The moments are spins alone, and a site's is that within a sphere whose radius is about 0.4 of its atom's shortest bond.", "The values with spin–orbit coupling rest on a further run, with no atom moved and the spins started along c. All the others leave it out. A small change in an actinide's spin doesn't show that the coupling matters little.", "A partly filled 5f shell has several states in r²SCAN, and a calculation can end in one that is up to 0.1 eV per atom above the lowest, with another gap and another ranking of the magnetic orders.", "The moments on neptunium are the spins alone, without the orbital moment, which opposes the spin and is usually as large or larger. The real moments on neptunium, and their order, may be quite different, or they may vanish.", "r²SCAN puts the filled 5f levels of neptunium too high and the empty ones too low, so the real gap may be much wider than r²SCAN's."], "caution": "Some of these results are doubtful; see the notes after them.", "values": {"magnetic_order": "antiferromagnetic", "kind_of_order_is_decided_in_this_method": true, "net_moment_μB_per_formula_unit": 0.0, "site_moments_μB": {"Mn": [4.28, -4.28], "Np": [2.98, -2.98]}, "with_spin_orbit": {"sizes_of_spin_moments_μB": {"Mn": 4.28, "Np": 2.81}}, "without_it_on_the_same_k_points": {"sizes_of_spin_moments_μB": {"Mn": 4.28, "Np": 2.98}}, "list_of_orders": [{"order": "the ground state's order (spins opposed in none of the Mn–Np pairs at 3.39 Å, 2/3 at 7.05 Å and 2/3 of the Mn–Mn pairs at 7.31 Å)", "energy_meV_per_magnetic_atom": -2.0}, {"order": "parallel spins", "energy_meV_per_magnetic_atom": 0}, {"order": "spins opposed in half of the Mn–Np pairs at 3.39 Å, half at 7.05 Å and 1/3 of the Mn–Mn pairs at 7.31 Å", "energy_meV_per_magnetic_atom": 1.0}, {"order": "spins opposed in all of the Mn–Np pairs at 3.39 Å, 1/3 at 7.05 Å and 2/3 of the Mn–Mn pairs at 7.31 Å", "energy_meV_per_magnetic_atom": 4.9}, {"order": "Mn opposed to Np (spins opposed in all of the Mn–Np pairs at 3.39 Å, all at 7.05 Å and none of the Mn–Mn pairs at 7.31 Å)", "energy_meV_per_magnetic_atom": 7.1}]}, "structure": {"cell": {"a": 12.047, "c": 13.569}, "sites": [["Ba", "18e", 0.3811, 0, 0.25], ["Mn", "6b", 0, 0, 0], ["Np", "6a", 0, 0, 0.25], ["S", "36f", 0.0283, 0.1816, 0.3823]], "relaxed_in": "r²SCAN+rVV10", "starting_structure": "a guess, made by putting other elements into another crystal's structure, and relaxing or resizing it with learned potentials"}, "ground_state": {"method": "r²SCAN+rVV10", "program": "dft", "energy_above_hull_meV_per_atom": 0}, "notes_on_the_results": {"notes": ["By their coarse meshes of k-points, the list's energies can be several meV off.", "Spins are parallel out to 6.78 Å, and opposed in 2/3 of the Mn–Np pairs at 7.05 Å and in 2/3 of the Mn–Mn pairs at 7.31 Å. The spins form alternating (110) layers, 6.0 Å apart.", "This is the lowest state found from eight collinear starts. The list's distances and energies, per Mn or Np atom, are from rougher runs with fewer k-points, on the structure relaxed from parallel spins. With the full k-points, and relaxed only where that promised a gain, this state lies 2.0 meV per Mn or Np atom below parallel spins. Relaxing this order promised next to no gain, so its structure is the one to which the parallel start relaxed. The list leaves out further states, from +2.0 up.", "The ground state's band edges weren't searched for again with spin–orbit coupling, so its gap with that may be too wide."]}}